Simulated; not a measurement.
{"formula": "Ag2CdSnTe4", "space_group": "I-42m", "property": "a calculation that gave no result", "of": {"calculation": "an absorption spectrum with spin–orbit coupling", "settings": {"gap": "HSE06", "wavelength": 589, "thickness": 500}}, "method": {"name": "an absorption spectrum with spin–orbit coupling, for the crystal as relaxed in r²SCAN+rVV10", "program": "dft"}, "notes": ["The remaining notes are on the crystal's structure and ground state.", "The ground state's two gaps alone don't show whether spin–orbit coupling has inverted the bands.", "r²SCAN+rVV10 puts Cu's and Ag's filled d levels too high, so such a compound's gap is typically 0.6 to 1.1 eV too narrow, and can close.", "With spin–orbit coupling a gap in r²SCAN+rVV10 is usually too narrow, unless the bands are inverted, so it needn't be nearer the real one than the gap without."], "structure": {"cell": {"a": 6.415, "c": 12.946}, "sites": [["Ag", "4d", 0, 0.5, 0.25], ["Cd", "2a", 0, 0, 0], ["Sn", "2b", 0, 0, 0.5], ["Te", "8i", 0.2457, 0.2457, 0.3712]], "relaxed_in": "r²SCAN+rVV10", "starting_structure": "a calculated one, made by putting other elements into a structure from the Materials Project or the Crystallography Open Database and relaxing it with the learned potential PET-OMat"}, "ground_state": {"method": "r²SCAN+rVV10", "program": "dft", "energy_above_hull_meV_per_atom": 26, "magnetic_order": "none"}, "notes_on_the_results": {"notes": ["With spin–orbit coupling r²SCAN's bands have no gap, against 0.18 eV without it, and a metal's spectrum with the coupling hasn't been set up here."]}, "run_times": {"this_calculation": ["r²SCAN single point, 2 runs (8 atoms): 5 s (32 k-points) and 12 s (147 k-points) on 4 vCPUs (AMD EPYC).", "r²SCAN single point with band energies, 3 runs (8 atoms, 5×5×5 k-mesh): from 11 s (bands at 3 k-points) to 26 s (bands at 61 k-points) on 4 vCPUs (AMD EPYC), summing to 48 s.", "r²SCAN+SOC single point with band energies (8 atoms, 75 k-points, with a search for the band edges): 2.1 min on 16 vCPUs (AMD EPYC).", "Together these used 38 vCPU-minutes."]}}